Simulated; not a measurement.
{"material": "Pnma Ni₃B(010) on I4/mmm VNi₃(112)", "family": "joints between two conductors", "design": {"substrate": "VNi3", "film": "Ni3B", "fit": 1}, "method": "One abrupt interface between two stoichiometric slabs in vacuum, at 0 K, with the film strained to the substrate. Indices are on the axes of each space group's standard setting. Each crystal was relaxed beforehand in r²SCAN+rVV10 in VASP. The learned potential PET-MAD ranked its faces and endings, and with D3 chose the arrangement, and but for magnetic metals and some other magnets set the film's thinning and inner displacements and each slab's far face, which DFT holds as they are. r²SCAN+rVV10 in our DFT code (PAW, 480 eV, dipole correction) relaxed up to 6 Å on each side of the interface, and the same atoms of each slab alone, for up to three pairs of endings. The values are those of the pair with the highest work of separation less the cost of its two cuts, which is the potential's less what the bare slabs gain in DFT.", "check_against_measurements": {"summary": "The works were compared with published values for 30 pairs. The 6 pairs of solid elements, whose values rest on estimated surface energies, were 0.27 J/m² off (root mean square), but the 24 of a metal on a carbide, nitride or boride, mostly measured as liquid drops and then raised by 28% (the median by which the solid metals' calculated surface energies exceed their liquids' measured surface tensions), were 1.3 J/m² too high on average, and their differences hardly beat predicting none (1.15 against 1.26 J/m²). The work functions of 41 faces, nearly all of elements, were 0.31 eV off, and 0.11 eV too low on average. Works between other compounds, and the distance, are unchecked. About a fifth of the library was added after this comparison: most of its magnets, ordered alloys and semimetals, every crystal of over 24 atoms, and those with Pr, Nd or a noble gas.", "properties": {"work of separation": {"bar": "missed, with an error in a change of 1.18 J/m², against a bar of 0.45 and 1.44 for predicting no change", "least_change_taken_as_resolved": "1.45 J/m²"}, "contact potential": {"bar": "missed, with an error in a change of 0.41 eV, against a bar of 0.30 and 0.82 for predicting no change", "least_change_taken_as_resolved": "0.45 eV"}}}, "warnings": ["Nothing tests how far the two crystals would react in time, or whether this interface could be grown. Other faces, endings or oxygen contents can give very different values."], "substrate": {"formula": "VNi3", "space_group": "I4/mmm", "lattice_lengths_A": [3.484, 3.484, 7.109], "face": "(112)", "cells_in_the_ending": 1, "outer_planes_before_relaxing": "VNi₃, VNi₃ at 2.0 Å", "on_the_relaxed_bare_face": "each element's outermost atom lies at a depth of 0.0 Å for Ni and 0.1 Å for V", "bare_work_function_eV": 5.16}, "film": {"formula": "Ni3B", "space_group": "Pnma", "lattice_lengths_A": [5.139, 6.54, 4.328], "face": "(010)", "cells_in_the_ending": 1, "outer_planes_before_relaxing": "Ni₂, Ni₂ at 0.8 Å, Ni₂B₂ at 2.0 Å", "on_the_relaxed_bare_face": "each element's outermost atom lies at a depth of 0.0 Å for Ni and 1.9 Å for B", "note": "The lattice lengths are the unstrained crystal's, and the bare levels the strained film's.", "bare_work_function_eV": 4.97}, "fit": "1 cell of Ni₃B(010) on 1 of VNi₃(112), with [001] along [11-1], in 21.3 Å² and 56 atoms; the film is strained by −0.1% and −4.1% in the plane and +2.6% along its normal", "values": {"work_of_separation_J_per_m2": 5.23, "shortest_distance_across_A": 2.36, "contact_potential_eV": -0.19}, "standard_errors": {}, "definitions": {"work_of_separation_J_per_m2": "The energy to part the interface into two relaxed slabs, with the film still strained.", "shortest_distance_across_A": "The shortest distance between an atom of the substrate and one of the film.", "contact_potential_eV": "The film's work function less the substrate's, on the bare faces that join."}, "search": ["the learned potential PET-MAD, with D3's dispersion, relaxed 30 placings of 3 pairs of endings, and has a work of separation of 5.51 J/m² for this one", "VNi₃ ends, before relaxing and in one cell of its face, in VNi₃, VNi₃ at 2.0 Å", "Ni₃B ends, before relaxing and in one cell of its face, in Ni₂, Ni₂ at 0.8 Å, Ni₂B₂ at 2.0 Å"], "other_endings": ["in the same DFT with Ni₃B ending in Ni₂B₂, Ni₂ at 1.2 Å, Ni₂ at 2.0 Å, which ranks 0.24 J/m² behind: contact potential −0.05 eV and work of separation 4.98 J/m², with a bare work function of 5.11 eV for Ni₃B and B–Ni nearest across (its joined cell's furthest atom, of B, moved 0.25 Å)", "in the same DFT with Ni₃B ending in Ni₂, Ni₂B₂ at 1.2 Å, Ni₂ at 2.5 Å, which ranks 0.70 J/m² behind: contact potential −0.72 eV and work of separation 4.32 J/m², with a bare work function of 4.43 eV for Ni₃B and Ni–Ni nearest across (its joined cell's furthest atom, of V, moved 0.41 Å)"], "bonding": "shortest distance across 2.36 Å (Ni–Ni, the film's atom first); contacts within 1.17 times their covalent radii and 0.7 Å of both atoms' shortest: Ni–Ni 42.2 per nm² at 2.36–2.67 Å, Ni–V 14.1 per nm² at 2.38–2.60 Å", "structure": {"cell_A": [[4.325, 0.0, 0.0], [0.0, 4.927, 0.0], [0.0, 0.0, 38.4]], "symbols": "V Ni Ni Ni V Ni Ni Ni V Ni Ni Ni V Ni Ni Ni V Ni Ni Ni V Ni Ni Ni Ni Ni B B Ni Ni Ni Ni Ni Ni B B Ni Ni Ni Ni Ni Ni B B Ni Ni Ni Ni Ni Ni B B Ni Ni Ni Ni", "substrate_atoms": 24, "positions_from_the_learned_potential_A": [[1.66, 2.46, 7.38], [1.64, 0.0, 7.29], [3.8, 1.22, 7.31], [3.8, 3.71, 7.32], [3.04, 4.93, 9.26], [3.06, 2.46, 9.29], [0.9, 3.69, 9.32], [0.9, 1.24, 9.32], [0.14, 2.46, 11.34], [0.13, 0.0, 11.32], [2.3, 1.23, 11.32], [2.3, 3.69, 11.32], [1.52, 0.0, 13.32], [1.52, 2.46, 13.33], [3.68, 3.69, 13.34], [3.68, 1.23, 13.34], [2.93, 2.46, 15.4], [2.9, 0.0, 15.36], [0.77, 1.23, 15.33], [0.76, 3.7, 15.31], [0.02, 0.01, 17.34], [0.02, 2.49, 17.33], [2.13, 3.69, 17.34], [2.16, 1.22, 17.39], [2.03, 0.62, 31.11], [0.96, 3.09, 31.11], [2.75, 2.4, 30.95], [0.25, 4.86, 30.95], [3.26, 3.89, 29.92], [4.06, 1.43, 29.92], [1.9, 2.07, 29.02], [1.09, 4.53, 29.02], [3.17, 0.37, 27.79], [4.15, 2.83, 27.79], [2.31, 3.52, 27.77], [0.68, 1.06, 27.77], [1.1, 4.52, 26.53], [1.89, 2.05, 26.53], [4.06, 1.41, 25.69], [3.26, 3.87, 25.69], [1.99, 0.64, 24.43], [1.0, 3.1, 24.43], [2.86, 2.41, 24.43], [0.14, 4.87, 24.43], [3.25, 3.88, 23.22], [4.07, 1.42, 23.21], [1.9, 2.07, 22.28], [1.1, 4.55, 22.28], [3.18, 0.32, 21.22], [4.14, 2.83, 21.23], [2.25, 3.52, 20.96], [0.7, 1.09, 20.98], [1.37, 4.79, 19.57], [1.53, 2.33, 19.53], [3.71, 1.28, 19.23], [3.53, 3.74, 19.21]], "relaxed_positions_A": [[1.66, 2.46, 7.38], [1.64, 0.0, 7.29], [3.8, 1.22, 7.31], [3.8, 3.71, 7.32], [3.04, 4.93, 9.26], [3.06, 2.46, 9.29], [0.9, 3.69, 9.32], [0.9, 1.24, 9.32], [0.14, 2.46, 11.34], [0.13, 0.0, 11.32], [2.3, 1.23, 11.32], [2.3, 3.69, 11.32], [1.53, 0.0, 13.33], [1.53, 2.46, 13.33], [3.68, 3.7, 13.34], [3.69, 1.23, 13.35], [2.94, 2.46, 15.39], [2.91, -0.0, 15.38], [0.78, 1.23, 15.35], [0.77, 3.7, 15.33], [0.04, 0.0, 17.36], [0.02, 2.49, 17.34], [2.15, 3.68, 17.35], [2.17, 1.22, 17.4], [2.05, 0.61, 31.16], [0.97, 3.07, 31.16], [2.76, 2.38, 31.01], [0.26, 4.85, 31.0], [3.27, 3.88, 29.97], [4.07, 1.42, 29.97], [1.91, 2.05, 29.08], [1.11, 4.52, 29.08], [3.18, 0.35, 27.84], [4.16, 2.82, 27.84], [2.32, 3.51, 27.82], [0.69, 1.05, 27.82], [1.11, 4.5, 26.58], [1.91, 2.04, 26.58], [4.07, 1.4, 25.75], [3.27, 3.86, 25.75], [2.01, 0.63, 24.49], [1.01, 3.09, 24.49], [2.87, 2.39, 24.49], [0.15, 4.86, 24.49], [3.27, 3.87, 23.26], [4.08, 1.4, 23.25], [1.91, 2.07, 22.33], [1.12, 4.54, 22.32], [3.2, 0.31, 21.27], [4.17, 2.82, 21.27], [2.26, 3.51, 21.0], [0.72, 1.09, 21.0], [1.4, 4.81, 19.58], [1.53, 2.35, 19.53], [3.72, 1.28, 19.26], [3.55, 3.72, 19.25]], "largest_force_eV_per_A": 0.015}, "run_times": ["structure search with the learned potential PET-MAD and D3 (56 atoms): 130 s on 16 vCPUs (Intel Xeon).", "r²SCAN+rVV10 relaxation of a slab in our DFT code, 7 runs (24 to 56 atoms): 33 to 154 s each on 16 vCPUs (AMD EPYC).", "r²SCAN+rVV10 single point of a slab in our DFT code, 7 runs (24 to 56 atoms): 37 to 241 s each on 16 vCPUs (AMD EPYC, Intel Xeon)."]}